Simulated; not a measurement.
{"formula": "Ca5MgAu6", "space_group": "Immm", "property": "plasma frequency and Fermi velocity", "method": {"name": "r²SCAN", "program": "The DFT code and BoltzTraP2 26.3.1", "known_error": "In our tests on 28 metals, its plasma frequencies missed the measured ones by 13% in the median and were mostly too high, most of all in the magnets Fe and FeSn, at 1.7 and 2.6 times the measured."}, "notes": ["BoltzTraP2 interpolated the bands from 13394 irreducible k-points. The sums over the Fermi surface are at 300 K, without spin–orbit coupling. The plasma frequency is Drude's, unscreened. All electrons are taken to have one mean free path λ, which isn't calculated. Correlations that make electrons heavier are left out."], "values": {"plasma_frequency_eV": 4.98, "rms_fermi_velocity_1e5_m_per_s": 5.78, "resistivity_times_mean_free_path_1e-16_ohm_m2": 13.4, "lowest_plasma_frequency_eV": 4.29, "highest_plasma_frequency_eV": 5.75, "resistivity_times_mean_free_path_along_best_axis_1e-16_ohm_m2": 10.8, "resistivity_times_mean_free_path_along_worst_axis_1e-16_ohm_m2": 16.7}, "structure": {"cell": {"a": 5.086, "b": 7.044, "c": 15.067}, "sites": [["Ca", "2a", 0, 0, 0], ["Ca", "4i", 0, 0, 0.3275], ["Ca", "4j", 0.5, 0, 0.1633], ["Mg", "2d", 0.5, 0, 0.5], ["Au", "4h", 0, 0.2244, 0.5], ["Au", "8l", 0, 0.2664, 0.1579]], "relaxed_in": "r²SCAN", "starting_structure": "a calculated one from the Alexandria database"}, "ground_state": {"method": "r²SCAN", "program": "dft", "energy_above_hull_meV_per_atom": 47, "magnetic_order": "none"}, "notes_on_the_results": {"notes": ["The plasma frequency is 5.75 eV along b, 4.79 along c and 4.29 along a, with a root mean square of 4.98. On their own k-mesh, these sums have 0.64 states per eV and atom at the Fermi level.", "The resistivity times λ is 10.8 × 10⁻¹⁶ Ω m² along b, 14.0 along c and 16.7 along a, with a harmonic mean of 13.4.", "The remaining notes are on the crystal's structure and ground state.", "The crystal's relaxation began in space group C2/m with 12 atoms in the primitive cell, and ended within 0.03 Å of the higher symmetry of space group Immm."]}, "run_times": {"this_property": ["r²SCAN single point with band energies, 29 runs (12 atoms, 168 k-points): from 11 s (bands at 70 k-points) to 41 s (bands at 957 k-points) on 16 vCPUs (AMD EPYC), summing to 15 min.", "BoltzTraP2, band interpolation and Boltzmann transport, 4 runs (12 atoms, 7 bands): from 6 s (70 irreducible k-points) to 16 s (1,586 irreducible k-points) on 4 vCPUs (AMD EPYC), summing to 39 s.", "BoltzTraP2, band interpolation and Boltzmann transport, 2 runs (12 atoms, 7 bands): 50 s (4,514 irreducible k-points) and 9.5 min (13,394 irreducible k-points) on 32 vCPUs (Intel Xeon).", "Together these used 9.6 vCPU-hours."]}}